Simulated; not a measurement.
{"formula": "Sc2TeSe2", "space_group": "Immm", "property": "point defect", "of": {"defect": "interstitial H"}, "method": {"name": "r²SCAN+rVV10 supercell at one k-point, searched from several starting structures in PBEsol, corrected for its size, and set against HSE06's band edges", "program": "VASP 6.6.1, with our DFT code for the band edges and the permittivity, and pydefect 0.10.1 for the correction", "known_error": "Hydrogen's levels were 0.07 eV from measured ones on average in eight semiconductors; formation energies were 0.5 eV off for Schottky and Frenkel pairs, nearly all in halides, and a like calculation of neutral oxygen vacancies was 0.8 eV off."}, "notes": ["Charges from +1 to −1 were calculated, in a supercell of 50 atoms whose images lie 11.4 Å apart. There, at one mean-value k-point, away from Γ, VASP relaxed ten defect structures with PBEsol, and then, with r²SCAN+rVV10, the best at each charge that the defect held. A relaxation stops, often at its first step in the second functional, once it is predicted to gain under 4 meV more in the first or 8 meV in the second, and that gain is counted. One that runs out of steps may have up to 50 meV left. The size correction (after Kumagai and Oba) uses a static permittivity of 17 to 25 by axis.", "H₂ is taken as no richer than at 1000 K and 1 bar, and all else is at 0 K.", "Only its likeliest places were calculated, so a lower one may have been missed. Only the nearest neighbours are listed, so longer bonds may be left out.", "The remaining notes are on the crystal's structure and ground state.", "Without spin–orbit coupling, a narrow gap in r²SCAN+rVV10 of a compound of Sb, Te, Hg or Tl can be too wide as well as too narrow.", "With spin–orbit coupling a gap in r²SCAN+rVV10 is usually too narrow, so it needn't be nearer the real one than the gap without."], "values": {"host_band_gap_eV": 1.34, "stable_charges": [1, -1], "transition_levels": [{"charges": "+1/-1", "above_valence_band_eV": 1.01, "below_conduction_band_eV": 0.32}], "formation_energy_with_fermi_level_at_valence_band_top_eV": {"+1": 0.66, "-1": 2.69}, "formation_energy_with_fermi_level_in_mid_gap_eV": 1.33, "growth_for_these_energies": {"favours_the_defect": "most", "chemical_potentials_from_elements_at_0_K_eV": {"H": -0.71}, "in_equilibrium_with": ["H₂ gas at 1000 K and 1 bar"]}}, "structure": {"cell": {"a": 3.96, "b": 5.354, "c": 12.522}, "sites": [["Sc", "4i", 0, 0, 0.1687], ["Te", "2b", 0, 0.5, 0.5], ["Se", "4j", 0.5, 0, 0.3142]], "relaxed_in": "r²SCAN+rVV10", "starting_structure": "a calculated one, made by putting other elements into a structure from the Materials Project or the Crystallography Open Database and relaxing it with the learned potential PET-OMat"}, "ground_state": {"method": "r²SCAN+rVV10", "program": "our DFT code", "energy_above_hull_meV_per_atom": 33, "magnetic_order": "none"}, "notes_on_the_results": {"notes": ["Aligned by the mean electrostatic potential, HSE06's valence-band top lies 0.16 eV below r²SCAN+rVV10's, and its conduction-band bottom 0.26 eV above r²SCAN+rVV10's, whose gap is 0.91 eV with the supercell's settings. These values leave out spin–orbit coupling, which narrows the ground state's gap by 0.15 eV. Unless it is said below, a deep level stays put while those edges move, so its depth changes by that edge's shift.", "The level (+1/−1) takes more than one electron at once (negative U), and there the charge 0 lies 0.31 eV higher by a hydrogen-like estimate.", "At a charge of +1, it has 1 Te at 1.68 Å. At a charge of −1, it has 3 Sc at 2.04 to 2.10 Å and 1 Se at 2.49 Å."]}, "run_times": {"this_property": ["Our DFT code, r²SCAN single point, 2 runs (5 atoms): 7 s (72 k-points) and 12 s (320 k-points) on 4 vCPUs (AMD EPYC).", "Our DFT code, r²SCAN single point with band energies, 2 runs (5 atoms, 72 k-points): 8 s (bands at 28 k-points) and 10 s (bands at 78 k-points) on 4 vCPUs (AMD EPYC).", "Our DFT code, HSE06 single point with band energies (5 atoms, 135 k-points, bands at 6 k-points): 76 s on 16 vCPUs (AMD EPYC).", "Our DFT code, r²SCAN single point with band energies (5 atoms, 144 k-points, bands at 4 k-points): 7 s on 4 vCPUs (AMD EPYC).", "Our DFT code, r²SCAN DFPT Γ-point phonons, permittivity and Born charges with their ground state (5 atoms, 135 k-points, further k-points of its own for the field's response): 27 s on 16 vCPUs (AMD EPYC).", "pydefect, finite-size charge corrections, 10 runs: 2 to 4 s each on 4 vCPUs (AMD EPYC), summing to 29 s.", "Its runs, timed or not, include those on the perfect crystal, and any on an element, but not those behind its hull of competing phases."]}}